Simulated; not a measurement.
{"formula": "Cs3Cu2I5", "space_group": "Pnma", "property": "relaxed structure and ground state", "method": {"name": "PBE+D3", "program": "dft", "in_general": "The crystal is relaxed with density functional theory in a plane-wave PAW code, using PBE+D3, with spin. That is PBE, a GGA functional, with the D3(BJ) correction for dispersion forces. DFT starts from a learned potential's guess (PET-MAD or PET-OMat) where that lies near the starting structure, and from the starting structure too where the guess goes far. A few collinear magnetic orders are tried wherever a moment survives, and the relaxation keeps the starting symmetry unless such an order lowers it. All this is at 0 K, for perfectly ordered crystals, without zero-point energy, spin–orbit coupling or a Hubbard U.", "caveats": ["Spin–orbit coupling, which is left out, may narrow this gap. In our tests on 207 iodides, pooled over methods from PBE and r²SCAN to hybrids and G₀W₀, it took 0.2 eV off the gap in the median, and up to 0.5."]}, "structure": {"cell": {"a": 10.128, "b": 11.601, "c": 14.188}, "sites": [["Cs", "4c", 0.0885, 0.25, 0.0511], ["Cs", "8d", 0.052, 0.5118, 0.3223], ["Cu", "4c", 0.2109, 0.25, 0.4538], ["Cu", "4c", 0.2424, 0.25, 0.6278], ["I", "4c", 0.1585, 0.25, 0.7943], ["I", "4c", 0.296, 0.25, 0.2837], ["I", "4c", 0.4608, 0.25, 0.0117], ["I", "8d", 0.1926, 0.559, 0.0493]], "relaxed_in": "PBE+D3", "starting_structure": "a measured one from the Crystallography Open Database", "before_relaxation": {"space_group": "Pnma", "cell": {"a": 10.174, "b": 11.653, "c": 14.362}, "sites": [["Cs", "4c", 0.0948, 0.25, 0.0506], ["Cs", "8d", 0.0524, 0.5103, 0.3217], ["Cu", "4c", 0.2125, 0.25, 0.4527], ["Cu", "4c", 0.2409, 0.25, 0.6299], ["I", "4c", 0.1574, 0.25, 0.7931], ["I", "4c", 0.3012, 0.25, 0.2837], ["I", "4c", 0.4682, 0.25, 0.0108], ["I", "8d", 0.1918, 0.5609, 0.0516]]}}, "values": {"volume_Å3_per_atom": 41.68, "density_g_per_cm3": 4.62, "formation_energy_eV_per_atom": -0.975, "band_gap_eV": 2.52, "least_direct_gap_eV": 2.52, "magnetic_order": "none"}, "measured": ["Measured at an unlisted temperature: a = 10.174 Å, b = 11.653 Å and c = 14.362 Å (Jiang et al., RSC Advances, 2023; COD 7246300). The relaxed volume is 2.1% smaller. In the measured cell, the relaxed fractional coordinates put every atom within 0.08 Å of its measured place."], "notes_on_the_results": {"notes": ["Relaxed Cs₃Cu₂I₅: space group Pnma, 40 atoms in the primitive cell, 41.68 Å³ per atom, 4.62 g/cm³", "Neighbours: Cs1 has 8 I at 3.71 to 3.91 Å and 1 Cu at 3.82 Å [CsI₈ triangular dodecahedron]. Cs2 has 9 I at 3.86 to 4.27 Å and 2 Cu at 3.91 and 4.13 Å. Cu1 has 1 Cu at 2.49 Å and 4 I (1 at 2.56, 1 at 2.58 and 2 at 2.78 Å) [CuI₄ tetrahedron, angles 105 to 121°]. Cu2 has 1 Cu at 2.49 Å and 4 I (1 at 2.51, 2 at 2.57 and 1 at 3.47 Å) [CuI₄, with angles of 88, 105, 119 and 120°]. I1 has 1 Cu at 2.51 Å and 5 Cs (1 at 3.71, 2 at 3.86 and 2 at 4.05 Å). I2 has 1 Cu at 2.56 Å and 6 Cs at 3.78 to 4.27 Å. I3 has 2 Cu at 2.58 and 3.47 Å and 5 Cs (1 at 3.81, 2 at 3.86 and 2 at 3.95 Å). I4 has 2 Cu at 2.57 and 2.78 Å (55° apart) and 5 Cs at 3.74 to 4.21 Å.", "Formation energy: −0.975 eV per atom, from bcc Cs (space group Im-3m), fcc Cu (space group Fm-3m) and solid I₂ (space group Cmce).", "Magnetism: no moments survive from a start with parallel spins.", "Band gap (PBE+D3): 2.52 eV, direct, at Γ. Spin–orbit coupling, which is left out, may narrow this gap. In our tests on 207 iodides, pooled over methods from PBE and r²SCAN to hybrids and G₀W₀, it took 0.2 eV off the gap in the median, and up to 0.5."]}, "run_times": {"this_calculation": ["The learned potential PET-MAD, first guess at the structure, which DFT may not use (40 atoms): 18 s on 4 vCPUs (AMD EPYC).", "PBE+D3 single point (40 atoms, 8 k-points, spin-polarised): 24 s on 16 vCPUs (AMD EPYC).", "PBE+D3 relaxation, 2 runs (40 atoms): 25 s (24 k-points, 2 steps) and 30 s (8 k-points, 6 steps) on 16 vCPUs (AMD EPYC).", "PBE+D3 single point with band energies, 2 runs (40 atoms, 8 k-points): 18 s (bands at 5 k-points) and 52 s (bands at 42 k-points) on 16 vCPUs (AMD EPYC).", "s-dftd3, D3 dispersion energies at several volumes (40 atoms): 1 s on 4 vCPUs (AMD EPYC).", "Together these used 41 vCPU-minutes."]}}